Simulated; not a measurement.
{"material": "amorphous SiO₂/largely crystalline HfO₂ with an oxide layer of 75% B and 25% P", "family": "dipole layers between amorphous silica and largely crystalline hafnia", "design": {"dopant": "P", "codopant": "B", "share": 75}, "added_cations_1e14_per_cm2": {"B": 5.44, "P": 1.81}, "method": "Learned potentials made this structure. NEP89 quenched the two films, and PET-MAD relaxed them, and then, with every mass set to 25 u, melted the middle of the stack at 5000 K, held it at 3200 K for 4.5 ps, cooled it to 1400 K in 9 ps and then to 100 K, and relaxed it. r²SCAN at 500 eV (PAW, Γ point, dipole correction) then relaxed it for up to 12 steps, towards 0.12 eV/Å. Atoms tagged 0 stayed where the potentials put them, and those tagged 2 moved as one body. The undoped stacks' and crystalline oxides' values were calculated beforehand in the DFT code, with the same PAW files. A threshold shift is the vacuum step of a blank, which is the same stack with a layer of HfO₂, less this stack's. In trials with P alone, no chain of bonds joined the silica to the hafnia in 3 of 16 cells. The shift of such a cell is that of two separate faces with the oxide between them, and not of a bonded gate stack.", "check_against_measurements": "This method missed its check: for six elements, differences between mean shifts were 0.32 V off, where 0.25 was allowed and predicting no change gives 0.44. That supports a large change's direction, and not its size. The other quantities are unchecked. No measured shift was compared for B. No measured shift was compared for P.", "limits": "There is no silicon channel, gate metal or fixed charge, and the layer was put at the interface by hand. The potentials have no explicit long-range electrostatics. PET-MAD's energies favour large dipoles more than r²SCAN's do, so it probably exaggerates differences between layers. The slab's free faces can set its gap. The melt's height is fixed by an assumed volume for each oxide, which the added thickness mostly repeats.", "note": "This is one small glass. Its step scatters from glass to glass by 0.6 to 1.2 V, depending on the layer, so only the mean of many is a prediction. A state's shares are as the DFT code divides it among the atoms, and another division would give other shares.", "zero_of_the_shifts": "The blank only adds HfO₂ to HfO₂, which should shift nothing, yet its vacuum step lies 0.26 ± 0.05 V from that of the stack with no layer, for an unknown cause. So the zero of these shifts is unsure by about that much, and those from the blank were mostly more negative than the measured ones.", "threshold_shift_of_all_cells_V": {"mean": -0.31, "standard_error": 0.099, "cells": 124, "mean_from_the_stack_with_no_layer": -0.061}, "r2SCAN": {"vacuum_step_hafnia_less_silica_eV": -0.375, "slab_gap_eV": 4.416, "highest_filled_state_shares": {"Si": 0.0, "O": 0.94, "Hf": 0.05, "B": 0.0, "P": 0.0}, "lowest_empty_state_shares": {"Si": 0.0, "O": 0.4, "Hf": 0.6, "B": 0.0, "P": 0.0}, "threshold_shift_V": -1.478, "largest_force_left_eV_per_angstrom": 0.04, "dopants": {"B": {"effective_coordination_number": 2.73, "oxygen_bond_angstrom": 1.348, "share_of_its_oxygens_on_Si": 0.0, "share_of_its_oxygens_on_Hf": 0.71}, "P": {"effective_coordination_number": 3.93, "oxygen_bond_angstrom": 1.535, "share_of_its_oxygens_on_Si": 0.25, "share_of_its_oxygens_on_Hf": 0.62}}, "Si_O_Si_bridges": 47, "oxygens_on_one_Si": 2, "O_O_bonds": 0}, "structure_from_the_learned_potentials": {"cell_angstrom": [10.5, 10.5, 29.0], "elements": "Si Si Si O O O O O Si O O O O O O O O O Si O Si O O O Si O O O O O Si O Si O O Si Si O Si Si Si O O O Si O O O Si O O Si O Si Si O O O O O O O O Si O O O Si Si O Si Si Hf O O Hf Hf O Hf O O O O O O Hf O Hf O Hf Hf O O Hf Hf O O O O Hf O O Hf O O O O Hf Hf Hf O Hf O O O O O Hf O O O O O Hf O Hf Hf O Hf O O O Hf O Hf O O O O O Hf O O O B O O B O O O P B O O B O O O O O O B P B O", "tags": "1010001100100101101101001010101101011000111101100110110100011001010110001221222122211212222212121222111211211122111121211121212211112222212111211111111111111111111111", "positions_angstrom": [[4.819, 8.158, 11.308], [5.356, 6.507, 5.838], [5.469, 1.708, 9.158], [4.18, 5.397, 5.677], [1.628, 4.806, 5.605], [1.114, 8.47, 7.772], [4.827, 2.691, 10.26], [4.843, 4.082, 12.461], [8.049, 5.33, 6.05], [6.78, 2.412, 8.502], [0.96, 2.394, 12.582], [6.089, 2.103, 5.986], [2.906, 4.525, 7.901], [3.419, 1.837, 12.364], [0.042, 10.028, 5.973], [8.668, 3.006, 11.346], [4.866, 6.763, 12.147], [6.75, 5.894, 5.244], [2.914, 5.604, 9.109], [5.676, 9.304, 12.073], [1.043, 8.726, 6.18], [5.424, 7.966, 9.812], [2.514, 9.02, 5.62], [9.442, 9.755, 8.306], [0.539, 1.808, 9.456], [4.476, 9.098, 7.524], [3.277, 8.625, 11.171], [7.927, 3.803, 6.558], [1.668, 10.312, 12.311], [8.487, 1.21, 6.755], [9.644, 4.125, 10.644], [1.956, 1.501, 10.214], [0.017, 8.71, 8.93], [10.392, 5.082, 11.743], [3.513, 2.834, 5.964], [2.01, 1.327, 11.836], [8.935, 1.403, 11.55], [0.571, 7.324, 5.519], [4.574, 1.642, 6.337], [4.758, 7.742, 8.358], [4.766, 2.576, 11.875], [9.985, 1.01, 10.406], [5.775, 0.342, 9.968], [5.913, 1.536, 12.36], [0.358, 5.767, 5.958], [0.239, 3.368, 9.707], [0.875, 9.267, 10.149], [5.62, 6.753, 7.42], [9.351, 6.058, 8.484], [1.559, 5.864, 9.968], [8.811, 5.016, 9.596], [4.083, 9.208, 5.943], [4.034, 5.204, 10.213], [1.234, 5.985, 11.568], [9.804, 0.37, 7.177], [9.684, 7.396, 9.323], [4.896, 7.964, 5.219], [0.142, 5.61, 7.579], [4.504, 1.344, 7.942], [7.87, 0.215, 11.465], [2.543, 5.413, 12.357], [0.369, 1.413, 7.882], [4.37, 0.25, 5.519], [4.086, 5.373, 11.826], [9.456, 5.36, 5.223], [1.047, 7.541, 12.037], [3.315, 7.041, 8.524], [1.717, 8.91, 11.465], [6.272, 0.19, 11.504], [8.207, 6.273, 7.37], [3.06, 4.377, 6.278], [7.349, 2.369, 6.966], [8.052, 4.949, 19.725], [9.883, 5.186, 23.725], [6.386, 7.992, 23.781], [9.968, 7.339, 18.474], [1.136, 9.144, 23.35], [9.885, 10.436, 23.726], [8.134, 3.893, 23.354], [1.235, 3.146, 18.215], [1.135, 7.674, 21.959], [1.133, 5.149, 21.767], [2.883, 5.186, 23.721], [1.149, 6.143, 18.269], [9.772, 6.888, 16.321], [2.885, 1.31, 22.251], [6.054, 4.423, 16.098], [8.137, 9.143, 23.354], [6.382, 2.743, 23.781], [6.384, 1.307, 22.256], [1.134, 3.894, 23.349], [8.132, 2.422, 21.968], [6.775, 1.261, 20.085], [2.885, 6.56, 22.251], [8.263, 10.136, 19.69], [4.643, 10.399, 21.768], [7.823, 3.009, 18.712], [2.886, 7.996, 23.776], [4.64, 5.15, 21.769], [4.635, 3.893, 23.351], [1.21, 6.641, 14.749], [2.814, 9.013, 19.715], [1.093, 10.161, 19.625], [8.135, 7.673, 21.965], [6.858, 6.657, 15.899], [9.804, 1.088, 20.128], [8.134, 5.146, 21.771], [2.807, 7.528, 18.26], [9.827, 2.358, 18.297], [1.134, 10.381, 16.229], [4.637, 7.674, 21.963], [9.882, 1.307, 22.254], [4.673, 8.39, 18.085], [2.589, 1.075, 20.017], [9.874, 3.841, 19.732], [3.039, 3.719, 19.908], [8.134, 10.397, 21.771], [4.699, 9.886, 19.574], [6.384, 5.184, 23.728], [9.932, 8.925, 19.882], [6.891, 9.444, 16.317], [0.711, 1.392, 14.865], [1.133, 10.399, 21.767], [3.151, 2.157, 18.325], [9.888, 7.995, 23.777], [6.546, 7.644, 17.615], [4.638, 9.144, 23.352], [1.132, 2.422, 21.96], [1.242, 4.662, 19.643], [6.189, 3.6, 20.093], [6.352, 6.177, 20.19], [0.361, 0.613, 17.976], [6.386, 6.557, 22.255], [4.635, 2.424, 21.962], [9.884, 6.558, 22.253], [6.385, 10.434, 23.73], [2.886, 10.436, 23.72], [8.212, 0.628, 17.769], [2.883, 2.746, 23.775], [8.114, 6.316, 18.273], [4.661, 4.944, 19.699], [9.824, 6.264, 20.165], [9.885, 2.745, 23.778], [2.625, 0.957, 16.808], [2.168, 7.629, 15.369], [6.583, 9.075, 19.551], [9.403, 1.227, 13.125], [0.17, 6.71, 15.491], [2.997, 7.125, 16.266], [9.356, 3.198, 16.511], [5.212, 5.873, 17.841], [10.494, 2.114, 13.787], [7.04, 5.338, 15.715], [9.428, 10.031, 15.826], [1.135, 8.726, 17.826], [5.204, 4.675, 17.12], [8.524, 8.76, 17.845], [4.73, 0.926, 18.482], [3.082, 6.309, 19.958], [1.905, 8.91, 15.08], [8.165, 4.787, 15.114], [4.418, 3.747, 17.738], [9.06, 3.798, 15.374], [8.26, 9.921, 16.769], [6.874, 2.528, 19.571], [9.85, 3.445, 14.192]]}, "structure_after_r2SCAN": {"cell_angstrom": [10.5, 10.5, 29.0], "elements": "Si Si Si O O O O O Si O O O O O O O O O Si O Si O O O Si O O O O O Si O Si O O Si Si O Si Si Si O O O Si O O O Si O O Si O Si Si O O O O O O O O Si O O O Si Si O Si Si Hf O O Hf Hf O Hf O O O O O O Hf O Hf O Hf Hf O O Hf Hf O O O O Hf O O Hf O O O O Hf Hf Hf O Hf O O O O O Hf O O O O O Hf O Hf Hf O Hf O O O Hf O Hf O O O O O Hf O O O B O O B O O O P B O O B O O O O O O B P B O", "tags": "1010001100100101101101001010101101011000111101100110110100011001010110001221222122211212222212121222111211211122111121211121212211112222212111211111111111111111111111", "positions_angstrom": [[4.86, 8.123, 11.3], [5.356, 6.507, 5.838], [5.482, 1.688, 9.158], [4.18, 5.397, 5.677], [1.628, 4.806, 5.605], [1.114, 8.47, 7.772], [4.839, 2.662, 10.26], [4.893, 4.045, 12.447], [8.049, 5.33, 6.05], [6.78, 2.412, 8.502], [1.06, 2.278, 12.624], [6.089, 2.103, 5.986], [2.906, 4.525, 7.901], [3.509, 1.741, 12.345], [0.042, 10.028, 5.973], [8.735, 2.96, 11.368], [4.913, 6.727, 12.133], [6.75, 5.894, 5.244], [2.934, 5.597, 9.117], [5.711, 9.283, 12.048], [1.043, 8.726, 6.18], [5.454, 7.946, 9.795], [2.514, 9.02, 5.62], [9.442, 9.755, 8.306], [0.584, 1.778, 9.467], [4.476, 9.098, 7.524], [3.31, 8.555, 11.131], [7.927, 3.803, 6.558], [1.742, 10.233, 12.306], [8.487, 1.21, 6.755], [9.691, 4.09, 10.656], [2.005, 1.442, 10.21], [0.017, 8.71, 8.93], [10.435, 5.036, 11.763], [3.513, 2.834, 5.964], [2.093, 1.242, 11.832], [9.003, 1.354, 11.579], [0.571, 7.324, 5.519], [4.574, 1.642, 6.337], [4.758, 7.742, 8.358], [4.827, 2.536, 11.876], [10.039, 0.975, 10.414], [5.831, 0.324, 9.952], [6.004, 1.522, 12.33], [0.358, 5.767, 5.958], [0.3, 3.339, 9.727], [0.888, 9.204, 10.164], [5.62, 6.753, 7.42], [9.351, 6.058, 8.484], [1.581, 5.845, 9.978], [8.864, 4.985, 9.596], [4.083, 9.208, 5.943], [4.073, 5.189, 10.194], [1.278, 5.933, 11.585], [9.804, 0.37, 7.177], [9.671, 7.4, 9.309], [4.896, 7.964, 5.219], [0.142, 5.61, 7.579], [4.504, 1.344, 7.942], [7.933, 0.171, 11.459], [2.595, 5.343, 12.337], [0.369, 1.413, 7.882], [4.37, 0.25, 5.519], [4.137, 5.334, 11.812], [9.456, 5.36, 5.223], [1.096, 7.483, 12.067], [3.315, 7.041, 8.524], [1.757, 8.838, 11.462], [6.336, 0.16, 11.489], [8.207, 6.273, 7.37], [3.06, 4.377, 6.278], [7.349, 2.369, 6.966], [8.295, 4.683, 19.867], [10.11, 4.896, 23.864], [6.613, 7.703, 23.92], [10.203, 7.068, 18.599], [1.363, 8.854, 23.488], [10.112, 10.146, 23.865], [8.361, 3.603, 23.493], [1.462, 2.89, 18.357], [1.362, 7.384, 22.098], [1.36, 4.86, 21.906], [3.11, 4.896, 23.86], [1.38, 5.881, 18.41], [10.051, 6.636, 16.44], [3.112, 1.02, 22.39], [6.284, 4.165, 16.229], [8.364, 8.853, 23.493], [6.609, 2.453, 23.92], [6.611, 1.017, 22.395], [1.361, 3.604, 23.488], [8.359, 2.132, 22.106], [7.002, 0.982, 20.22], [3.112, 6.27, 22.39], [8.491, 9.853, 19.836], [4.87, 10.109, 21.907], [8.065, 2.74, 18.874], [3.113, 7.706, 23.915], [4.867, 4.86, 21.908], [4.862, 3.604, 23.49], [1.464, 6.444, 14.834], [3.036, 8.726, 19.862], [1.32, 9.887, 19.759], [8.362, 7.383, 22.104], [7.077, 6.411, 16.046], [10.032, 0.806, 20.259], [8.361, 4.857, 21.91], [3.034, 7.266, 18.394], [10.06, 2.094, 18.454], [1.339, 10.171, 16.333], [4.864, 7.384, 22.102], [10.109, 1.018, 22.393], [4.898, 8.124, 18.234], [2.814, 0.795, 20.14], [10.118, 3.576, 19.88], [3.277, 3.432, 20.042], [8.361, 10.108, 21.91], [4.914, 9.614, 19.718], [6.611, 4.894, 23.867], [10.165, 8.646, 20.011], [7.1, 9.192, 16.472], [0.858, 1.094, 14.844], [1.36, 10.109, 21.906], [3.378, 1.889, 18.444], [10.115, 7.706, 23.916], [6.766, 7.376, 17.767], [4.865, 8.854, 23.491], [1.359, 2.133, 22.099], [1.488, 4.395, 19.783], [6.393, 3.312, 20.218], [6.583, 5.905, 20.318], [0.606, 0.356, 18.104], [6.613, 6.268, 22.394], [4.862, 2.134, 22.101], [10.111, 6.269, 22.392], [6.612, 10.144, 23.869], [3.113, 10.146, 23.859], [8.446, 0.357, 17.918], [3.11, 2.456, 23.914], [8.353, 6.04, 18.401], [4.89, 4.667, 19.843], [10.044, 5.992, 20.295], [10.112, 2.456, 23.917], [2.818, 0.776, 16.859], [2.413, 7.429, 15.49], [6.806, 8.806, 19.694], [9.492, 1.127, 13.14], [0.437, 6.479, 15.593], [3.226, 6.903, 16.388], [9.6, 2.921, 16.65], [5.435, 5.6, 17.978], [10.639, 1.918, 13.842], [7.264, 5.092, 15.869], [9.626, 9.789, 15.954], [1.377, 8.479, 17.943], [5.429, 4.404, 17.253], [8.752, 8.488, 17.969], [4.934, 0.637, 18.6], [3.304, 6.021, 20.093], [2.145, 8.707, 15.201], [8.406, 4.554, 15.295], [4.633, 3.471, 17.846], [9.289, 3.558, 15.538], [8.474, 9.659, 16.912], [7.103, 2.252, 19.713], [10.063, 3.243, 14.336]]}, "run_times": ["melt and quench of 2 cells with the learned potential PET-MAD, 64 runs (166 atoms): 1,981 to 5,864 s each on 4 vCPUs (AMD EPYC, Intel Xeon).", "r²SCAN relaxation, 127 runs (166 atoms): 99 to 917 s each on 16 vCPUs (AMD EPYC, Intel Xeon).", "HSE06 single point, 4 runs (166 atoms): 399 to 1,049 s each on 16 vCPUs (AMD EPYC, Intel Xeon)."]}